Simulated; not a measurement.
{"formula": "GeNbTe6", "space_group": "C2/m", "property": "Bader charges", "method": {"name": "r²SCAN+rVV10, with Bader's analysis of the density", "program": "our DFT code", "known_error": "In our tests on over 100 crystals, our DFT code's and VASP's mean charges of an element differed by 0.01 e in the median, and by about 0.3 e at most, in perchlorates, where our DFT code's match a calculation with all the electrons."}, "notes": ["Sites are numbered by element in the order of the structure's list, and are given only where an element's atoms differ by 0.05 e or more.", "A Bader charge is not an oxidation state: in a salt it's usually smaller, and in an alloy it also counts how the atoms share the space.", "Our own script averages the atoms' charges, and gives any maximum of the density on a bond between two like atoms of a non-metal or metalloid to those atoms.", "Electrons between the atoms, as in an electride, count as an atom's unless the density has a maximum there.", "The values leave out spin–orbit coupling."], "structure": {"cell": {"a": 14.097, "b": 3.866, "c": 17.942, "beta": 106.97}, "sites": [["Ge", "4i", 0.2191, 0, 0.4082], ["Nb", "4i", 0.2276, 0, 0.2593], ["Te", "4i", 0.0771, 0, 0.1115], ["Te", "4i", 0.1297, 0, 0.651], ["Te", "4i", 0.1885, 0, 0.8222], ["Te", "4i", 0.33, 0, 0.9801], ["Te", "4i", 0.3795, 0, 0.5401], ["Te", "4i", 0.4247, 0, 0.7438]], "relaxed_in": "r²SCAN+rVV10", "starting_structure": "a calculated one from the Open Quantum Materials Database"}, "values": {"mean_charges_e": {"Ge": 0.25, "Nb": 1.28, "Te": -0.26}, "charges_of_unlike_sites_e": {"Te1": -0.14, "Te2": -0.46, "Te3": -0.2, "Te4": -0.06, "Te5": -0.26, "Te6": -0.42}, "mean_basin_volumes_Å3": {"Ge": 18.5, "Nb": 14.9, "Te": 33.4}}, "ground_state": {"method": "r²SCAN+rVV10", "program": "our DFT code", "energy_above_hull_meV_per_atom": 25, "magnetic_order": "none"}, "run_times": {"this_property": ["Our DFT code, r²SCAN+rVV10 single point with Bader charges (16 atoms, 216 k-points): 31 s on 16 vCPUs (AMD EPYC)."]}}